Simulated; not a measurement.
{"fragment": "CH3OH", "formula": "CH4O", "face": "θ-CuAl₂(001)", "about": "Part of a network of reactions for the thermal atomic layer deposition of CuAl2 on itself. The slab was cut from the crystal at rev-vdW-DF2's lattice (a = 6.044, c = 4.870 Å), and is 7.1 Å thick, with its lowest 55% of atoms held and Al outermost. In rev-vdW-DF2 it had the lowest surface energy of 29 endings of 9 low-index faces that aren't polar, each in its smallest cell, at chemical potentials midway between those of the film's equilibria with its two neighbouring solids. In rev-vdW-DF2's tests of this slab with Cl, CO and an adatom, a finer k-mesh than the energies' moved an energy of adsorption by up to 0.07 eV (5.8%), a wider cell (where the site was the same) by 0.02 eV (1.8%), and more held layers by 0.10 eV (8.0%), where the percentages are of those energies' mean size. The film is taken to be this form of the crystal, though it may grow in another, or be amorphous.", "method": "Plane-wave PAW DFT. rev-vdW-DF2 made the structures and vibrations, from starts that learned potentials proposed, and r²SCAN+rVV10, optB88-vdW and RPBE are single points on those structures. optB88-vdW is close kin to rev-vdW-DF2, so their agreement shows little, and RPBE has no dispersion, so it binds large fragments too weakly. A star marks what is adsorbed. Each fragment is alone in its cell on a clean face, where a film that grows is crowded and rough. Energies are electronic, with no zero-point energy unless they say so. The slab is Al64Cu24, with its lowest 48 atoms held, in a cell of 1.46 nm² by 25 Å, with a dipole correction. Its k-mesh is 3×3 for structures and 3×3 for energies, which are extrapolated from a Gaussian smearing of 0.2 eV. Each energy had a search for lower electronic states. rev-vdW-DF2's also tested for a magnet, and the other methods have spin only where it found one. Free molecules and solids were relaxed in rev-vdW-DF2 too, in cells and meshes of their own, and each method has one cutoff for them and the slab. Atoms count as bonded within 1.22 times the sum of their covalent radii plus 0.1 Å, and hollows of different stacking aren't told apart. Wavenumbers are with the slab held still, so by the reduced mass the stretch of a bond to one of its atoms is too low, by up to about half where that atom is much the lighter.", "search": "The learned potential PET-MAD relaxed 40 starts, which were made by docking it at random sites. It then tried 16 changes to the lowest. Another learned potential relaxed 96 more starts. DFT relaxed 5 of the proposed structures.", "known_errors": ["Against 9 binding energies of H, O and small molecules on Ru, Rh and Ir, derived from measurements, the mean absolute error was 0.33 eV (29% of the mean size) in rev-vdW-DF2, 0.49 (43%) in r²SCAN+rVV10, 0.33 (29%) in optB88-vdW and 0.29 (25%) in RPBE. In rev-vdW-DF2, all of them were too strong. RPBE's error is mostly that of NH₃ and two alkanes, which it binds too weakly or not at all. In rev-vdW-DF2, 7 differences between them of over 0.2 eV (0.61 on average) were 25% off, and 100% had the right sign. So rev-vdW-DF2 missed our pass mark (0.2 eV and 25%, with differences under 50% off and 85% right in sign). Trends between faces are barely tested. No measured case had a halogen, a precursor or a large ligand, or was on Mo or a compound.", "A random 75 early fragments were searched again, about three times as hard and from another seed. In rev-vdW-DF2 that found a state over 0.1 eV lower (3% of a mean formation energy) in 6 of them, by at most 0.8 eV. The larger ones among them had had about 50 to 65 starts on PET-MAD, where later ones have 112."], "adsorption_energy_eV": {"reaction": "CH3OH(g) → CH3OH*", "rev-vdW-DF2": -0.8, "r²SCAN+rVV10": -0.9, "optB88-vdW": -0.83, "RPBE": -0.33, "range": "0.57 eV, 80% of their mean size (0.10 eV without RPBE)", "signs": "agree"}, "formation_energy_eV": {"reaction": "CH4(g) + H2O(g) → CH3OH* + H2(g)", "rev-vdW-DF2": 0.37, "r²SCAN+rVV10": 0.38, "optB88-vdW": 0.32, "RPBE": 0.95, "range": "0.63 eV, 125% of their mean size (0.06 eV without RPBE)", "signs": "agree"}, "desorption": {"about": "Whole, by detailed balance with an ideal gas, assuming that every collision sticks with no barrier, on 15 sites a nm². It may react sooner. The adsorbate's atoms vibrate harmonically on a rigid slab, with imaginary modes and those under 50 cm⁻¹ raised to that, which understates the entropy of what is loosely bound.", "°C": [200, 300, 400], "rev-vdW-DF2_zero_point_change_on_adsorbing_eV": 0.04, "free_energy_of_adsorption_at_10_Pa_eV": {"rev-vdW-DF2": [0.39, 0.63, 0.87], "r²SCAN+rVV10": [0.29, 0.53, 0.77], "optB88-vdW": [0.37, 0.61, 0.84]}, "log10_rate_constant_per_s": {"rev-vdW-DF2": [8.3, 9.7, 10.6], "r²SCAN+rVV10": [7.3, 8.8, 9.8], "optB88-vdW": [8.1, 9.5, 10.4], "range": [1.0, 0.9, 0.8]}, "unbound_at_this_structure_or_too_weakly_bound_for_a_rate_in": ["RPBE"]}, "in_rev-vdW-DF2": {"bonded": "O to 1 Al", "bonds_to_the_slab_Å": {"O5–Al(s)": [2.0]}, "own_bonds_Å": {"C1–H2": 1.1, "C1–H3": 1.1, "C1–H4": 1.1, "C1–O5": 1.46, "O5–H6": 1.0}, "bader_charge_e": -0.18, "bader_charges_e": {"C1": 0.42, "H2": 0.04, "H3": 0.03, "H4": 0.04, "O5": -1.23, "H6": 0.52}, "work_function_eV": {"clean": 4.06, "with_it": 3.61}, "largest_move_of_a_slab_atom_Å": 0.16, "wavenumbers_cm-1": "67 77 121 152 182 284 594 943 1064 1132 1298 1407 1434 1441 2943 3030 3056 3093", "poses_and_their_eV_above_it_on_the_structures_mesh": [["O to 1 Al", 0.0], ["O to 1 Al", 0.13]], "structure_Å": "C1 0.00 0.00 3.00; H2 0.82 -0.72 3.00; H3 0.37 0.99 2.70; H4 -0.47 0.04 3.99; O5 -0.98 -0.49 2.04; H6 -1.72 0.18 1.93; Al(s) -0.49 -0.94 0.16"}, "run_times": ["a search for a fragment's poses with the learned potential PET-MAD (94 atoms): 184 s on 16 vCPUs (AMD EPYC).", "relaxations with a learned potential, and not DFT (94 atoms): 22 s on one shared H100.", "rev-vdW-DF2 relaxation of a slab, 6 runs (88 to 94 atoms): 45 to 288 s each on 16 vCPUs (AMD EPYC).", "rev-vdW-DF2 single point on a slab, with a search for lower electronic states, 3 runs (88 to 94 atoms): 29 to 243 s each on 16 vCPUs (AMD EPYC).", "r²SCAN+rVV10 single point on a slab, with a search for lower electronic states, 2 runs (88 to 94 atoms): 112 to 227 s each on 16 vCPUs (AMD EPYC, Intel Xeon).", "optB88-vdW single point on a slab, with a search for lower electronic states, 2 runs (88 to 94 atoms): 32 to 35 s each on 16 vCPUs (AMD EPYC).", "RPBE single point on a slab, with a search for lower electronic states, 2 runs (88 to 94 atoms): 34 s each on 16 vCPUs (AMD EPYC).", "rev-vdW-DF2 force constants of an adsorbate by finite differences in the DFT code (94 atoms): 765 s on 16 vCPUs (AMD EPYC)."]}